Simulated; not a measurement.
{"formula": "CeB4", "space_group": "P4/mbm", "property": "a structure, formation energy and energy above competing phases from up to four learned potentials", "method": {"name": "a look by learned potentials, starting from the crystal as relaxed in r²SCAN", "program": "UPET 0.3.1; MACE 0.3.16; ASE 3.30", "run_in": "the learned potential PET-OMATPES", "as_run": ["Learned potentials relaxed the crystal again, with its symmetry kept, so the structure and all values here come from their relaxations and not from DFT's. They give no moments and no gap. This is PET-OMATPES's structure."], "in_general": "Up to four learned potentials, and not DFT, relax the crystal, its elements and its likeliest competing phases: PET-MAD 1.6 and PET-OMATPES, which learned r²SCAN, and PET-OMat and MACE-MPA-0, which learned PBE. The first that suits it gives the values. None has dispersion or tells magnetic orders apart. For nine in ten dense, nonmagnetic crystals, volume was within 1% of r²SCAN's, and energy above competing phases within 25 meV per atom. ASE relaxes each structure, and our own scripts compare their energies. A gas is taken as a solid, with a fixed correction to r²SCAN's gas in the potentials that learned that functional."}, "notes": ["potential | learned from | space group | volume (Å³ per atom) | formation energy (eV per atom) | height above the lowest mixture (meV per atom)", "PET-MAD is left out, since it didn't learn Ce soundly.", "Fixed settings of the potentials' relaxations of a crystal and its competing phases, unless a run says otherwise: BFGS moves the atoms and the cell together, in steps of up to 0.15 Å, until the forces are under 0.003 eV/Å or ten energies in a row lie within 0.04 meV per atom. It stops after 300 steps, or fewer in a cell of over 20 atoms, and has then settled only if its energy moved by under 2 meV per atom in the last fifth of those steps."], "values": {"volume_in_a_learned_potential_at_its_own_relaxed_structure_in_Å³_per_atom": 10.49, "formation_energy_in_a_learned_potential_at_its_own_relaxed_structures_in_eV_per_atom": -0.677, "energy_above_competing_phases_in_a_learned_potential_at_its_own_relaxed_structures_in_meV_per_atom": -85}, "structure": {"cell": {"a": 7.178, "c": 4.076}, "sites": [["Ce", "4g", 0.1866, 0.6866, 0], ["B", "4e", 0, 0, 0.2021], ["B", "4h", 0.4116, 0.9116, 0.5], ["B", "8j", 0.0386, 0.1756, 0.5]], "relaxed_in": "r²SCAN", "starting_structure": "a measured one from the Crystallography Open Database"}, "notes_on_the_results": {"notes": ["Learned potentials relaxed the crystal again, with its symmetry kept, so the structure and all values here come from their relaxations and not from DFT's. They give no moments and no gap. This is PET-OMATPES's structure.", "Relaxed CeB₄: space group P4/mbm, 20 atoms in the primitive cell, 10.49 Å³ per atom, 5.80 g/cm³", "{\"group\": \"P4/mbm\", \"cell\": {\"a\": 7.179, \"c\": 4.071}, \"sites\": [[\"Ce\", \"4g\", 0.1873, 0.6873, 0], [\"B\", \"4e\", 0, 0, 0.2018], [\"B\", \"4h\", 0.4117, 0.9117, 0.5], [\"B\", \"8j\", 0.0384, 0.1757, 0.5]]}", "Neighbours: Ce has 18 B at 2.74 to 3.05 Å and 5 Ce (4 at 3.70 and 1 at 3.80 Å). B1 has 5 B (1 at 1.64 and 4 at 1.77 Å) and 4 Ce at 2.74 Å. B2 has 3 B (2 at 1.73 and 1 at 1.79 Å) and 6 Ce (4 at 2.93 and 2 at 3.05 Å). B3 has 5 B (1 at 1.73, 2 at 1.77 and 2 at 1.83 Å) and 4 Ce (2 at 2.78 and 2 at 2.83 Å).", "PET-OMATPES | r²SCAN | P4/mbm | 10.49 | −0.677 | −85", "PET-OMat | PBE | P4/mbm | 10.48 | −0.617 | −96", "MACE-MPA-0 | PBE | P4/mbm | 10.51 | −0.644 | −110", "Each potential's energies are on its own scale. It relaxed the elements too, and the listed phases that were likeliest to compete: 4 compounds of other formulas. In PET-OMATPES the energy above these competing phases is −85 meV per atom, which is the height above the mixture.", "In PET-OMATPES, the lowest mixture is 60% CeB₆ (from the Materials Project, space group Pm-3m) and 40% Ce₂B₅ (structure by analogy, space group C2/c), by atoms. In PET-OMat and MACE-MPA-0, it is 60% CeB₆ (from the Materials Project, space group Pm-3m) and 40% Ce₂B₅ (structure by analogy, space group P2_1/c), by atoms.", "Relaxing the crystal took 9 steps in PET-OMATPES (from PET-OMat's result), 9 steps in PET-OMat and 9 steps in MACE-MPA-0."]}, "run_times": {"this_calculation": ["The learned potentials MACE-MPA-0, PET-OMat and PET-OMATPES, relaxation in each, 8 runs: from 12 s (1 atom) to 50 s (28 atoms) on 4 vCPUs (AMD EPYC), summing to 4.7 min.", "The learned potentials MACE-MPA-0, PET-MAD, PET-OMat and PET-OMATPES, relaxation in each (12 atoms): 28 s on 4 vCPUs (AMD EPYC).", "Together these used 21 vCPU-minutes."]}}